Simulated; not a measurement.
{"material": "amorphous Al₆₁Ba₃₄Si₅ oxynitride with 49% N", "family": "amorphous high-κ oxides", "design": {"base": "Al", "second": "Ba", "second_percent": 34, "third": "Si", "third_percent": 5, "fourth": null, "fourth_percent": 0, "nitrogen": 49}, "nominal_atomic_percent": {"Al": 29.21, "Ba": 16.28, "N": 25.54, "O": 26.58, "Si": 2.39}, "method": "One cell of this glass, which learned potentials quenched from the melt and DFT then relaxed. One cell's values scatter about the glass's. Springs kept the hot anions from pairing. So fast a quench leaves more disorder than a real glass has, and the composition may really crystallise or unmix. VASP then calculated the cells in r²SCAN+rVV10 at one k-point, without spin. A cell counts as relaxed if no force is over 0.15 eV/Å. A learned potential proposes how the ions follow a strain or a field, and directions in which it slides are pinned. That can leave one cell's modulus a fifth too high. The moduli are Voigt's averages, an upper bound. Neighbours are counted within 1.32 times the cation's usual distance to its three nearest anions, and their means are over the cations. The mean bond length averages each kind of bond's median. The formation energy is from the elements' crystals and molecules, whose runs had their own cutoff and k-meshes, with no correction. The electrons' responses are plain r²SCAN's. The spectrum is of independent electrons on a finer mesh, with the empty bands raised by HSE06's shift. Tauc's line is fitted where α is 30,000 to 200,000 per cm, and no gap is given where it ends well below the cells' lowest transitions. The index is at 633 nm, from ε∞ in a finite field, with that spectrum's dispersion.", "check_against_measurements": {"summary": "Against measurements on dense films and bulk glasses of oxides and oxynitrides, this method's mean error, and its root-mean-square error in a change, were: density 1% low and 5% (45 cases); Young's modulus 18% low and 21% (29 cases); index 1% high and 3% (34 cases); dielectric constant κ 3% low and 37% (76 cases); Tauc gap 13% low and 23% (31 cases, and 1 with no value). Over amorphous materials of all sorts, they were 1% high and 2% for 50 bond lengths, and 1% high and 13% for 53 coordination numbers. No formation energy or thermal conductivity was compared.", "properties": {"density": {"bar": "met", "least_change_taken_as_resolved": "12%"}, "Young's modulus": {"bar": "missed, with an error in a change of 21% (23% among films), against a bar of 11% and 64% for predicting no change", "least_change_taken_as_resolved": "26%"}, "refractive index": {"bar": "missed, with an error in a change of 4.1% among films, against a bar of 3.5% and 19% for predicting no change", "least_change_taken_as_resolved": "7%"}, "dielectric constant κ": {"bar": "missed, with an error in a change of 37% (45% among films), against a bar of 15% and 90% for predicting no change", "least_change_taken_as_resolved": "57%"}, "Tauc gap": {"bar": "missed, with an error in a change of 23%, against a bar of 9% and 39% for predicting no change", "least_change_taken_as_resolved": "26%"}, "mean bond length": {"bar": "missed, with an error in a change of 2.7% among films, against a bar of 2% and 22% for predicting no change", "least_change_taken_as_resolved": "4%"}, "mean coordination number": {"bar": "missed, with an error in a change of 13% (15% among films), against a bar of 10% and 69% for predicting no change", "least_change_taken_as_resolved": "17%"}}}, "atoms_in_the_cell": {"Al": 30, "Ba": 16, "N": 26, "O": 28, "Si": 3}, "density_g_per_cm3": 4.102, "youngs_modulus_gpa": 87.014, "mean_coordination": 4.796, "mean_bond_length_angstrom": 2.274, "formation_energy_ev_per_atom": -2.207, "static_dielectric_constant": 12.742, "refractive_index": 1.937, "tauc_gap_ev": 3.502, "bulk_modulus_gpa": 71.679, "shear_modulus_gpa": 33.527, "electronic_dielectric_constant": 3.603, "hse06_gap_between_levels_at_gamma_ev": 2.78, "failures": [], "structure_from_the_learned_potential": {"cubic_cell_side_angstrom": 11.683, "positions_angstrom": {"Al": [[2.082, 5.673, 10.814], [5.448, 8.625, 3.69], [5.83, 3.671, 3.312], [3.864, 4.325, 6.182], [9.296, 7.248, 5.987], [8.856, 7.455, 11.089], [7.024, 7.045, 8.086], [6.377, 5.819, 4.989], [5.124, 3.299, 9.29], [3.08, 2.271, 4.151], [5.622, 2.538, 0.397], [3.995, 10.628, 5.422], [0.564, 7.556, 9.665], [9.352, 10.419, 0.87], [6.434, 8.789, 6.018], [3.706, 7.379, 5.871], [2.292, 8.941, 3.748], [7.868, 1.591, 1.143], [0.029, 4.538, 9.374], [11.089, 7.421, 3.205], [10.089, 0.918, 1.837], [11.351, 10.48, 2.578], [6.78, 6.437, 1.984], [11.481, 6.187, 0.167], [8.54, 8.229, 1.801], [4.543, 5.337, 11.511], [1.846, 0.141, 3.958], [6.134, 0.371, 10.096], [11.638, 1.612, 4.47], [6.415, 4.561, 7.251]], "Ba": [[5.79, 1.099, 6.682], [1.743, 9.835, 0.219], [9.484, 4.476, 2.989], [2.089, 1.558, 7.644], [8.204, 4.164, 10.852], [9.677, 2.375, 7.36], [1.597, 2.733, 0.954], [8.697, 9.915, 8.728], [5.797, 8.617, 11.629], [3.113, 5.97, 2.765], [5.261, 11.639, 2.285], [11.168, 1.029, 10.313], [8.463, 10.627, 4.213], [3.792, 9.435, 8.605], [0.296, 9.79, 6.846], [0.436, 5.45, 6.106]], "N": [[6.925, 1.469, 11.254], [2.916, 9.042, 5.506], [11.043, 11.231, 0.854], [8.331, 6.53, 0.933], [8.489, 9.151, 11.653], [1.411, 10.345, 2.98], [10.221, 6.614, 4.603], [3.629, 0.439, 4.319], [4.678, 10.99, 10.854], [10.311, 7.436, 7.529], [6.46, 2.463, 2.089], [3.932, 4.227, 8.098], [1.415, 1.925, 3.403], [8.173, 6.945, 9.433], [5.779, 10.14, 4.917], [0.443, 4.616, 11.127], [10.571, 7.099, 10.401], [5.455, 7.401, 5.158], [9.571, 2.454, 1.057], [5.663, 4.191, 5.639], [6.788, 5.236, 3.338], [5.503, 3.955, 10.938], [8.403, 11.643, 1.85], [6.839, 8.313, 2.528], [3.754, 6.343, 10.172], [10.109, 9.049, 2.556]], "O": [[3.65, 7.056, 7.599], [10.034, 4.94, 8.775], [11.181, 6.25, 1.855], [4.076, 3.45, 3.282], [2.903, 2.953, 5.762], [1.071, 5.984, 8.923], [10.643, 2.846, 5.156], [7.591, 5.992, 6.584], [10.433, 0.022, 8.159], [5.278, 6.326, 1.063], [1.283, 7.222, 11.379], [4.552, 1.567, 9.474], [3.876, 11.332, 7.057], [2.152, 0.619, 10.507], [2.955, 4.872, 0.502], [6.707, 3.213, 8.308], [1.15, 9.109, 9.207], [8.21, 8.654, 5.904], [3.87, 8.69, 2.814], [6.295, 8.592, 7.774], [0.17, 3.017, 8.534], [6.843, 11.56, 8.609], [5.806, 5.852, 8.383], [4.011, 1.668, 0.416], [0.777, 0.351, 5.493], [3.047, 5.755, 5.44], [10.697, 0.369, 3.459], [1.152, 7.6, 3.586]], "Si": [[3.747, 0.727, 10.759], [9.782, 6.597, 8.882], [4.11, 5.868, 8.613]]}}, "structure_relaxed_by_dft": {"cubic_cell_side_angstrom": 11.647, "positions_angstrom": {"Al": [[2.073, 5.646, 10.756], [5.421, 8.58, 3.679], [5.814, 3.668, 3.28], [3.878, 4.297, 6.182], [9.232, 7.204, 6.0], [8.835, 7.435, 11.074], [6.992, 7.065, 8.068], [6.376, 5.806, 4.974], [5.117, 3.3, 9.27], [3.112, 2.255, 4.117], [5.603, 2.512, 0.406], [3.994, 10.606, 5.381], [0.554, 7.534, 9.638], [9.339, 10.38, 0.886], [6.4, 8.788, 6.017], [3.688, 7.342, 5.85], [2.28, 8.912, 3.746], [7.855, 1.577, 1.135], [0.017, 4.516, 9.354], [11.029, 7.407, 3.218], [10.069, 0.912, 1.831], [11.328, 10.447, 2.572], [6.754, 6.42, 1.987], [11.446, 6.159, 0.178], [8.499, 8.207, 1.8], [4.528, 5.31, 11.491], [1.856, 0.155, 3.93], [6.125, 0.389, 10.006], [11.601, 1.61, 4.468], [6.448, 4.583, 7.248]], "Ba": [[5.731, 1.189, 6.592], [1.745, 9.81, 0.188], [9.447, 4.444, 2.984], [2.044, 1.518, 7.621], [8.194, 4.13, 10.829], [9.586, 2.371, 7.353], [1.592, 2.693, 0.928], [8.674, 9.901, 8.714], [5.765, 8.547, 11.529], [2.998, 5.924, 2.735], [5.305, 11.517, 2.213], [11.095, 1.062, 10.282], [8.451, 10.591, 4.234], [3.731, 9.43, 8.558], [0.264, 9.745, 6.768], [0.417, 5.478, 6.09]], "N": [[6.903, 1.445, 11.223], [2.92, 9.019, 5.496], [11.023, 11.202, 0.857], [8.307, 6.5, 0.937], [8.46, 9.123, 11.641], [1.424, 10.321, 2.96], [10.136, 6.587, 4.591], [3.652, 0.424, 4.24], [4.676, 10.94, 10.772], [10.294, 7.392, 7.512], [6.458, 2.445, 2.089], [3.908, 4.217, 8.101], [1.418, 1.952, 3.412], [8.138, 6.961, 9.418], [5.77, 10.111, 4.881], [0.435, 4.591, 11.104], [10.536, 7.072, 10.385], [5.446, 7.377, 5.16], [9.558, 2.434, 1.015], [5.684, 4.196, 5.653], [6.788, 5.215, 3.33], [5.503, 3.936, 10.922], [8.383, 11.606, 1.858], [6.804, 8.287, 2.513], [3.757, 6.344, 10.162], [10.075, 9.021, 2.55]], "O": [[3.605, 7.036, 7.579], [9.979, 4.924, 8.776], [11.195, 6.227, 1.878], [4.063, 3.47, 3.251], [3.037, 2.849, 5.771], [1.082, 5.952, 8.918], [10.578, 2.839, 5.143], [7.597, 6.006, 6.588], [10.403, 0.037, 8.086], [5.238, 6.293, 1.094], [1.284, 7.199, 11.344], [4.562, 1.564, 9.444], [3.859, 11.321, 7.006], [2.143, 0.62, 10.457], [2.94, 4.822, 0.471], [6.711, 3.233, 8.308], [1.115, 9.093, 9.163], [8.18, 8.642, 5.955], [3.838, 8.62, 2.812], [6.235, 8.6, 7.773], [0.141, 3.006, 8.502], [6.873, 11.605, 8.515], [5.784, 5.859, 8.35], [4.006, 1.625, 0.422], [0.796, 0.342, 5.466], [3.046, 5.706, 5.419], [10.671, 0.371, 3.454], [1.109, 7.59, 3.665]], "Si": [[3.746, 0.711, 10.71], [9.736, 6.582, 8.874], [4.09, 5.862, 8.599]]}}, "run_times": ["melt and quench on the learned potential PET-MAD-S 1.6 (with VASP's single points, to correct its pressure), 6 runs (98 to 103 atoms): 6,532 to 7,240 s each on 4 vCPUs (AMD EPYC).", "r²SCAN+rVV10 relaxation in VASP, 6 runs (98 to 103 atoms): 420 to 907 s each on 16 vCPUs (AMD EPYC, Intel Xeon).", "r²SCAN response to a field in VASP, 4 runs (98 to 103 atoms): 871 to 1,364 s each on 16 vCPUs (AMD EPYC, Intel Xeon).", "r²SCAN+rVV10 force constants in VASP, 4 runs (98 to 103 atoms): 489 to 737 s each on 16 vCPUs (AMD EPYC, Intel Xeon).", "r²SCAN+rVV10 elastic constants in VASP, 6 runs (98 to 103 atoms): 1,033 to 1,671 s each on 16 vCPUs (AMD EPYC).", "HSE06 levels in VASP, 4 runs (98 to 103 atoms): 181 to 297 s each on 16 vCPUs (AMD EPYC, Intel Xeon).", "r²SCAN optical spectrum in VASP, 4 runs (98 to 103 atoms): 629 to 1,316 s each on 16 vCPUs (AMD EPYC, Intel Xeon)."]}